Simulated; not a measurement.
{"formula": "Na2PtSe2", "space_group": "Cmc2_1", "property": "shifts of the vibrations at Γ with pressure", "method": {"name": "harmonic modes at Γ, from force constants by perturbation theory in r²SCAN, in cells with 2% less and more volume, with the shape and atoms relaxed", "program": "The DFT code, with our own scripts for the modes and their slopes", "known_error": "In our tests on 14 insulators without moments, half of 62 measured slopes, all under 10 cm⁻¹ per GPa, were met within 0.4, and nine in ten within 1.1."}, "notes": ["A Grüneisen parameter is −d ln ν/d ln V, and a slope is that times the frequency over the bulk modulus, both at zero pressure and 0 K.", "Under 50 cm⁻¹ neither a Grüneisen parameter nor a slope counts as a value, since a small error in the forces can change them much.", "In our tests, two codes' Grüneisen parameters differed by up to 0.15 for lines above 170 cm⁻¹, and mostly by up to 0.4 for those from 90 to 150, and none under 90 was compared. For a line near 90 cm⁻¹ that pressure softens fast, they were −5.9 and −4.4.", "Polar modes are taken at their transverse frequencies.", "The values leave out spin–orbit coupling.", "The remaining notes are on the crystal's structure and ground state.", "The gap in r²SCAN is typically 20 to 30% too narrow, by our tests."], "structure": {"cell": {"a": 3.709, "b": 10.743, "c": 11.309}, "sites": [["Na", "4a", 0, 0.0619, 0], ["Na", "4a", 0, 0.3255, 0.2285], ["Pt", "4a", 0, 0.3632, 0.8819], ["Se", "4a", 0, 0.051, 0.2609], ["Se", "4a", 0, 0.2225, 0.5029]], "relaxed_in": "r²SCAN", "starting_structure": "a calculated one from the Materials Project"}, "values": {"highest_mode_slope_cm-1_per_GPa": 8.6, "highest_mode_gruneisen_parameter": 1.32, "least_gruneisen_parameter_of_modes_from_50_cm-1": 0.62, "modes": [{"frequency_cm-1": 22, "symmetry": "A2", "allowed_in": "Raman", "gruneisen_parameter": null, "slope_cm-1_per_GPa": null, "kinetic_energy_and_motion": "Pt 52%, Se 40%"}, {"frequency_cm-1": 63, "symmetry": "A1", "allowed_in": "Raman and infrared", "gruneisen_parameter": 0.8, "slope_cm-1_per_GPa": 1.4, "kinetic_energy_and_motion": "Se 77%, Na 20%"}, {"frequency_cm-1": 97, "symmetry": "A1", "allowed_in": "Raman and infrared", "gruneisen_parameter": 2.8, "slope_cm-1_per_GPa": 7.9, "kinetic_energy_and_motion": "Na 85%"}, {"frequency_cm-1": 120, "symmetry": "A1", "allowed_in": "Raman and infrared", "gruneisen_parameter": 0.8, "slope_cm-1_per_GPa": 2.8, "kinetic_energy_and_motion": "Se 44%, Pt 36%, Na 20%"}, {"frequency_cm-1": 151, "symmetry": "A1", "allowed_in": "Raman and infrared", "gruneisen_parameter": 1.7, "slope_cm-1_per_GPa": 7.3, "kinetic_energy_and_motion": "Na 83%"}, {"frequency_cm-1": 163, "symmetry": "A1", "allowed_in": "Raman and infrared", "gruneisen_parameter": 2.2, "slope_cm-1_per_GPa": 10.6, "kinetic_energy_and_motion": "Na 77%, Se 21%"}, {"frequency_cm-1": 190, "symmetry": "A1", "allowed_in": "Raman and infrared", "gruneisen_parameter": 1.65, "slope_cm-1_per_GPa": 9.0, "kinetic_energy_and_motion": "Na 61%, Se 38%"}, {"frequency_cm-1": 213, "symmetry": "A1", "allowed_in": "Raman and infrared", "gruneisen_parameter": 0.63, "slope_cm-1_per_GPa": 3.9, "kinetic_energy_and_motion": "Se 60%, Pt 33%; stretches Pt–Se"}, {"frequency_cm-1": 217, "symmetry": "B1", "allowed_in": "Raman and infrared", "gruneisen_parameter": 0.62, "slope_cm-1_per_GPa": 3.9, "kinetic_energy_and_motion": "Se 56%, Pt 44%; stretches Pt–Se"}, {"frequency_cm-1": 227, "symmetry": "A1", "allowed_in": "Raman and infrared", "gruneisen_parameter": 1.32, "slope_cm-1_per_GPa": 8.6, "kinetic_energy_and_motion": "Se 69%, Na 27%"}], "other_modes_as_cm-1_and_gruneisen_parameter": [[54, 1.8], [78, 1.6], [88, 3.7], [91, 3.9], [102, 1.3], [111, 2.2], [111, 2.4], [135, 1.6], [156, 1.6], [169, 1.7], [182, 0.74], [182, 0.73], [196, 1.97], [216, 0.75], [218, 0.64], [220, 0.7]], "bulk_modulus_GPa": 35, "percent_change_of_axes_for_1_percent_of_volume": {"a": 0.12, "b": 0.41, "c": 0.47}}, "ground_state": {"method": "r²SCAN", "program": "dft", "energy_above_hull_meV_per_atom": 0, "magnetic_order": "none"}, "notes_on_the_results": {"notes": ["A separate calculation of its harmonic spectrum, by frozen waves, found no imaginary mode at its own wavevectors.", "The remaining notes are on the crystal's structure and ground state.", "An estimate puts this formula's other structure higher. It rests on a stored DFT result in the DFT code's r²SCAN+rVV10, shifted by a fit to the scale of the DFT code's r²SCAN. Only the shift depends on a structure that a learned potential relaxed."]}, "run_times": {"this_property": ["r²SCAN relaxation in a fixed cell, 6 runs (10 atoms, 180 k-points): from 32 s to 80 s (both of those: 4 steps) on 16 vCPUs (Intel Xeon), summing to 5.5 min.", "r²SCAN DFPT Γ-point phonons with their ground state, 3 runs (10 atoms, 80 k-points): 5.3 to 5.9 min each on 16 vCPUs, summing to 17 min.", "Together these used 5.9 vCPU-hours."]}}